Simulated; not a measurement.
{"formula": "SrSiO3", "space_group": "P-1", "property": "pair of antisites", "of": {"defect": "Si and Sr on each other's sites", "ends_as": "another defect, in which an exchanged atom lies far from the site that it was given", "charge": 0}, "method": {"name": "r²SCAN supercell, relaxed in a fixed cell", "program": "dft", "known_error": "It wasn't checked against measurement; in seven tests a larger cell changed it by up to 0.34 eV, and may change it by more where the two atoms aren't neighbours or leave their sites."}, "notes": ["Two nearby atoms of unlike elements, from among Si and Sr, were exchanged in a supercell of 90 atoms that repeats every 11.0 Å, and all atoms were relaxed in the fixed cell.", "Only the neutral defect was calculated, though in a crystal with a gap a charged one may cost less.", "An element's sites are numbered in the order in which the structure lists them.", "The remaining notes are on the crystal's structure and ground state.", "A real form can lie above another if it is made at high pressure or temperature. DFT can also misrank two forms, as r²SCAN puts rutile above anatase, and hcp Co above bcc.", "The gap in r²SCAN is typically 20 to 30% too narrow, by our tests."], "caution": "Some of these results are doubtful; see the notes after them.", "structure": {"cell": {"a": 6.944, "b": 6.957, "c": 9.705, "alpha": 69.54, "beta": 83.24, "gamma": 75.49}, "sites": [["Sr", "2i", 0.0789, 0.4124, 0.3373], ["Sr", "2i", 0.2402, 0.251, 0.9976], ["Sr", "2i", 0.4127, 0.7704, 0.349], ["Si", "2i", 0.0445, 0.0179, 0.7044], ["Si", "2i", 0.2691, 0.7698, 0.9786], ["Si", "2i", 0.3849, 0.6636, 0.7071], ["O", "2i", 0.0318, 0.7413, 0.3943], ["O", "2i", 0.1335, 0.6034, 0.0554], ["O", "2i", 0.1363, 0.1009, 0.2611], ["O", "2i", 0.1373, 0.9937, 0.862], ["O", "2i", 0.2342, 0.8939, 0.622], ["O", "2i", 0.2731, 0.4756, 0.7377], ["O", "2i", 0.3822, 0.8371, 0.0824], ["O", "2i", 0.4254, 0.3718, 0.4004], ["O", "2i", 0.4403, 0.6866, 0.8612]], "relaxed_in": "r²SCAN", "starting_structure": "a calculated one from the Materials Project"}, "values": {"energy_to_exchange_two_nearby_atoms_eV": 4.49}, "ground_state": {"method": "r²SCAN", "program": "dft", "energy_above_hull_meV_per_atom": 16, "magnetic_order": "none"}, "notes_on_the_results": {"notes": ["The cheapest pair is Si1–Sr3 (3.17 Å), whose exchange takes 4.49 eV.", "The exchanged Sr ends 0.9 Å and the exchanged Si ends 0.9 Å from the site that it was given, so the energy is that of what the swap turns into, and not of a plain pair of antisites. The distances that shorten by 0.4 Å or more, to under 3.6 Å, are 1 O–Si from 2.55 to 1.59 Å, 1 O–Si from 2.68 to 1.60 Å, 1 O–Si from 2.49 to 1.70 Å, 1 O–Si from 2.66 to 1.70 Å, 1 O–Sr from 3.88 to 2.56 Å, 1 O–Sr from 3.31 to 2.67 Å and 32 more, which may include new bonds. Besides, 2 Sr, 1 Si and 7 O move by 0.8 to 1.5 Å.", "The crystal's gap in r²SCAN is 5.15 eV, and the swap leaves 2.0 electrons in it, about 0.4 eV above the valence band. Further filled levels lie up to about 0.2 eV above the valence band.", "A learned potential (PET-OMat) gave DFT its first guesses, and found no other low minimum by pushing the atoms around this pair, leaving aside any in which it goes back. Also relaxed: Si3–Sr3 (3.20 Å), 0.52 eV higher. Further pairs were relaxed only with that potential, which puts Si1–Sr1 (3.47 Å), Si3–Sr1 (3.49 Å), Si2–Sr2 (3.60 Å) and 11 more higher, though it can misrank them.", "The remaining notes are on the crystal's structure and ground state.", "The crystal lies 16 meV per atom above another structure of this formula, a measured one (COD 2006166) in space group C2/c."]}, "run_times": {"this_property": ["The learned potential PET-OMat, relaxations of a supercell with an antisite pair (90 atoms, 16 defect positions): 3.5 min on 16 vCPUs (AMD EPYC).", "r²SCAN relaxation in a fixed cell, 3 runs (90 atoms, 8 k-points): from 41 s (6 steps) to 63 s (9 steps) on 16 vCPUs (AMD EPYC), summing to 2.5 min.", "r²SCAN single point, 7 runs: from 6 s (30 atoms, 24 k-points) to 1.7 min (90 atoms, 8 k-points, spin-polarised) on 16 vCPUs (AMD EPYC), summing to 5.5 min.", "Together these used 3.1 vCPU-hours.", "Its runs, timed or not, include those on the perfect crystal."]}}